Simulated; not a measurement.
{"material": "amorphous Nb₀.₆Hf₀.₄O₂.₃ on Si", "family": "amorphous insulators on silicon, germanium and other cubic channels", "design": {"channel": "Si", "host": "Nb", "guest": "Hf", "share": 0.4, "nitrogen": 0}, "what": "one periodic stack of amorphous Nb₀.₆Hf₀.₄O₂.₃ and Si(001), with two interfaces", "formula": "Hf13Nb20O92Si88", "method": "A stack is periodic, with two abrupt interfaces on Si(001), and has no native oxide, interlayer, hydrogen or fixed charge. The insulator has just enough extra anions to take the electrons of the faces' cut bonds. The insulator was melted and quenched between the faces by the learned potential PET-MAD, with every mass set to 25 u, under restraints that keep the channel whole, its back bonds free of anions, the anions apart and the film unpolarised. Then r²SCAN relaxed it for up to about eight steps at one k-point, with the channel's inner planes held, and lined up the two sides by the potentials at their atoms. The insulator's edges are medians over 6 cells of the glass alone, which PET-MAD quenched and r²SCAN relaxed. They are from PBE0 with 1/ε∞ of exact exchange, in one snapshot of PET-MAD's zero-point and 300 K vibrations. The channel's edges are HSE06's at r²SCAN's lattice, with the valence edge raised as spin–orbit coupling raises r²SCAN's. The code is our DFT code, but for the channel's lattice and spin–orbit shift and the glass's ε∞, which are VASP's.", "check_against_measurements": {"summary": "This method failed its check, against internal photoemission from one group on 12 channels and photoemission from seven groups on silicon. Between channels, a change in the insulator's conduction edge over the channel's valence edge was 0.68 eV off (root mean square), where 0.5 was allowed and predicting no change gives 0.70. A change of insulator was 0.69 eV off for electrons, against 0.64, and 0.87 for holes, against 0.92. Without silica, both were about twice as far off as predicting no change. Against internal photoemission, the conduction edges of insulators other than silica lay 0.5 eV too low on silicon, on average, and 0.5 eV too high on germanium. Barriers for holes were 0.7 eV too high on average, and Al₂O₃'s and HfO₂'s on silicon 0.9 to 2.3 eV too high. Nine of the alloy channels weren't compared, SiGe among them. The channel's gap, which the barrier for electrons subtracts, is unchecked, as are the density, the permittivity and the bonds.", "properties": {}}, "caveats": ["The potential feels no long-range field, and it sets where the ions near the interface end up, and so the interface's dipole. Melting eight pairs again in r²SCAN moved their mean barriers by up to 0.7 eV, and the standard errors leave that out.", "A stack has a gap if r²SCAN gives it over 0.3 eV at its one k-point. The others are averaged in, and the mean is unsound if they are the majority.", "By our own rule, a cell is partly crystallised if its cations' strongest Bragg peak is over half a perfect crystal's. Glassy ones have 0.15 to 0.4 of it, and some lie between.", "The hybrid's gaps of these glasses can miss those of real films by about 2 eV either way. Silica's is 9.9 eV against a measured 8.9 (Afanas'ev and Stesmans, 2000)."], "this_stack": {"electron_barrier_ev": 0.26, "hole_barrier_ev": 3.832, "r2scan_gap_at_one_k_point_ev": 0.077}, "mean_of_all_stacks": {"electron_barrier_ev": 0.234, "hole_barrier_ev": 3.859, "percent_with_a_gap": 60.0}, "partly_crystallised": false, "strongest_bragg_peak_of_the_cations": 0.297, "mean_atom_of_the_channel_faces": {"bonds_to_insulator_anions": 2.062, "bonds_to_insulator_cations": 0.0, "bonds_along_the_face": 0.0, "share_with_under_four_bonds": 0.0}, "largest_force_left_ev_angstrom": 0.068, "quench_ps": 14.7, "structure_from_learned_potential": {"lattice_angstrom": [[10.88, 0.0, 0.0], [0.0, 10.88, 0.0], [0.0, 0.0, 31.854]], "sites_fractional": [["Si", 0.9621, 0.9819, 0.4295], ["Si", 0.2598, 0.2644, 0.4184], ["Si", 0.0259, 0.5236, 0.4235], ["Si", 0.224, 0.7371, 0.4265], ["Si", 0.5315, 0.0084, 0.4297], ["Si", 0.726, 0.2256, 0.4237], ["Si", 0.4649, 0.4759, 0.427], ["Si", 0.7593, 0.7661, 0.4276], ["Si", 0.1219, 0.3787, 0.3793], ["Si", 0.3782, 0.1124, 0.3864], ["Si", 0.1157, 0.8805, 0.3866], ["Si", 0.3708, 0.6291, 0.3853], ["Si", 0.6188, 0.3762, 0.386], ["Si", 0.8703, 0.1229, 0.3826], ["Si", 0.6262, 0.8729, 0.3826], ["Si", 0.8703, 0.6243, 0.3857], ["Si", 0.9964, 0.2483, 0.3408], ["Si", 0.2479, 0.997, 0.343], ["Si", 0.9964, 0.7506, 0.3425], ["Si", 0.2521, 0.5038, 0.3401], ["Si", 0.4976, 0.246, 0.3426], ["Si", 0.7487, 0.9976, 0.34], ["Si", 0.498, 0.749, 0.342], ["Si", 0.7478, 0.4977, 0.343], ["Si", 0.125, 0.125, 0.2989], ["Si", 0.375, 0.375, 0.2989], ["Si", 0.125, 0.625, 0.2989], ["Si", 0.375, 0.875, 0.2989], ["Si", 0.625, 0.125, 0.2989], ["Si", 0.875, 0.375, 0.2989], ["Si", 0.625, 0.625, 0.2989], ["Si", 0.875, 0.875, 0.2989], ["Si", 0.0, 0.0, 0.2562], ["Si", 0.25, 0.25, 0.2562], ["Si", 0.0, 0.5, 0.2562], ["Si", 0.25, 0.75, 0.2562], ["Si", 0.5, 0.0, 0.2562], ["Si", 0.75, 0.25, 0.2562], ["Si", 0.5, 0.5, 0.2562], ["Si", 0.75, 0.75, 0.2562], ["Si", 0.125, 0.375, 0.2135], ["Si", 0.375, 0.125, 0.2135], ["Si", 0.125, 0.875, 0.2135], ["Si", 0.375, 0.625, 0.2135], ["Si", 0.625, 0.375, 0.2135], ["Si", 0.875, 0.125, 0.2135], ["Si", 0.625, 0.875, 0.2135], ["Si", 0.875, 0.625, 0.2135], ["Si", 0.0, 0.25, 0.1708], ["Si", 0.25, 0.0, 0.1708], ["Si", 0.0, 0.75, 0.1708], ["Si", 0.25, 0.5, 0.1708], ["Si", 0.5, 0.25, 0.1708], ["Si", 0.75, 0.0, 0.1708], ["Si", 0.5, 0.75, 0.1708], ["Si", 0.75, 0.5, 0.1708], ["Si", 0.125, 0.125, 0.1281], ["Si", 0.375, 0.375, 0.1281], ["Si", 0.125, 0.625, 0.1281], ["Si", 0.375, 0.875, 0.1281], ["Si", 0.625, 0.125, 0.1281], ["Si", 0.875, 0.375, 0.1281], ["Si", 0.625, 0.625, 0.1281], ["Si", 0.875, 0.875, 0.1281], ["Si", 0.9947, 0.997, 0.0825], ["Si", 0.2493, 0.2529, 0.087], ["Si", 0.9989, 0.4997, 0.085], ["Si", 0.2485, 0.7515, 0.0827], ["Si", 0.498, 0.9987, 0.0864], ["Si", 0.7509, 0.2519, 0.0833], ["Si", 0.4968, 0.5018, 0.083], ["Si", 0.749, 0.7539, 0.0858], ["Si", 0.1249, 0.3716, 0.0432], ["Si", 0.3713, 0.1257, 0.0461], ["Si", 0.1152, 0.8679, 0.0378], ["Si", 0.3737, 0.6279, 0.0377], ["Si", 0.624, 0.3766, 0.0398], ["Si", 0.8689, 0.1225, 0.0382], ["Si", 0.6224, 0.8768, 0.0432], ["Si", 0.8631, 0.6197, 0.0458], ["Si", 0.0176, 0.2332, 0.9996], ["Si", 0.2232, 0.0307, 0.0035], ["Si", 0.0659, 0.7333, 0.978], ["Si", 0.2296, 0.5076, 0.9985], ["Si", 0.5162, 0.2218, 0.0026], ["Si", 0.7191, 0.0147, 0.9967], ["Si", 0.5202, 0.7436, 0.9967], ["Si", 0.7221, 0.5317, 0.9987], ["Hf", 0.316, 0.8552, 0.9228], ["Hf", 0.3072, 0.074, 0.7514], ["O", 0.0682, 0.2966, 0.78], ["O", 0.9957, 0.0029, 0.5701], ["O", 0.5186, 0.1762, 0.6352], ["O", 0.8683, 0.7572, 0.7278], ["O", 0.7202, 0.6048, 0.8717], ["O", 0.3245, 0.5835, 0.7112], ["O", 0.5233, 0.4095, 0.8929], ["O", 0.1079, 0.949, 0.6469], ["Nb", 0.699, 0.3671, 0.7507], ["Nb", 0.375, 0.3554, 0.9152], ["O", 0.8796, 0.0643, 0.7962], ["O", 0.9728, 0.2959, 0.9546], ["O", 0.8033, 0.4688, 0.7142], ["O", 0.426, 0.4192, 0.6538], ["O", 0.9127, 0.769, 0.8821], ["O", 0.4823, 0.8165, 0.9536], ["O", 0.5066, 0.9304, 0.4724], ["Nb", 0.2386, 0.2264, 0.5196], ["O", 0.6922, 0.8881, 0.7795], ["Hf", 0.654, 0.7285, 0.8123], ["O", 0.7422, 0.95, 0.9512], ["O", 0.1634, 0.6892, 0.8535], ["O", 0.5646, 0.6948, 0.7513], ["O", 0.0301, 0.6034, 0.7938], ["Nb", 0.0067, 0.7433, 0.8347], ["O", 0.486, 0.5116, 0.4754], ["O", 0.3415, 0.9421, 0.7096], ["O", 0.8136, 0.2045, 0.5452], ["Nb", 0.8521, 0.6214, 0.914], ["O", 0.7663, 0.9293, 0.5251], ["O", 0.8304, 0.2722, 0.7693], ["O", 0.8366, 0.7199, 0.8062], ["O", 0.0947, 0.33, 0.8665], ["O", 0.0296, 0.5381, 0.7191], ["Hf", 0.9704, 0.1618, 0.7409], ["O", 0.8025, 0.277, 0.4646], ["O", 0.7208, 0.5229, 0.7877], ["O", 0.2976, 0.4544, 0.8639], ["Nb", 0.1891, 0.3378, 0.8153], ["O", 0.3181, 0.6886, 0.7871], ["O", 0.9679, 0.2669, 0.6897], ["O", 0.3273, 0.3684, 0.5236], ["O", 0.9762, 0.4586, 0.4669], ["O", 0.6299, 0.12, 0.4402], ["O", 0.6963, 0.7277, 0.4718], ["O", 0.2739, 0.7309, 0.6447], ["Nb", 0.1755, 0.004, 0.594], ["O", 0.2162, 0.954, 0.8733], ["O", 0.2834, 0.1952, 0.8071], ["O", 0.3885, 0.7138, 0.8846], ["Nb", 0.2235, 0.858, 0.6787], ["O", 0.8818, 0.0098, 0.7193], ["O", 0.9262, 0.7147, 0.9602], ["O", 0.377, 0.9894, 0.8031], ["O", 0.19, 0.2239, 0.4611], ["O", 0.7846, 0.4996, 0.9531], ["Hf", 0.6416, 0.4505, 0.8477], ["Hf", 0.1725, 0.6165, 0.7502], ["O", 0.6311, 0.303, 0.8068], ["O", 0.5531, 0.8688, 0.6488], ["Hf", 0.8758, 0.5993, 0.755], ["O", 0.2723, 0.8066, 0.4679], ["O", 0.652, 0.2646, 0.7045], ["O", 0.6265, 0.8239, 0.8625], ["Nb", 0.4495, 0.5794, 0.7561], ["O", 0.9633, 0.5167, 0.8931], ["O", 0.5468, 0.2256, 0.5471], ["Nb", 0.885, 0.045, 0.5308], ["O", 0.5078, 0.9117, 0.5583], ["O", 0.0461, 0.2675, 0.522], ["O", 0.4574, 0.7096, 0.5236], ["O", 0.4423, 0.9892, 0.8926], ["O", 0.4485, 0.2741, 0.9606], ["O", 0.6807, 0.0488, 0.599], ["Nb", 0.3297, 0.0597, 0.8543], ["Hf", 0.3623, 0.8946, 0.5129], ["O", 0.6222, 0.6374, 0.984], ["Nb", 0.6604, 0.2153, 0.5842], ["Hf", 0.9682, 0.4374, 0.6717], ["Nb", 0.8551, 0.903, 0.7636], ["O", 0.1268, 0.626, 0.4386], ["O", 0.1322, 0.4669, 0.6452], ["Nb", 0.4919, 0.2841, 0.6809], ["O", 0.3187, 0.2155, 0.8875], ["O", 0.1099, 0.5937, 0.9891], ["Hf", 0.7809, 0.1798, 0.8313], ["O", 0.1344, 0.0788, 0.7414], ["O", 0.9142, 0.1665, 0.8773], ["O", 0.7112, 0.6885, 0.5699], ["O", 0.3814, 0.2068, 0.7153], ["O", 0.3641, 0.3661, 0.4291], ["O", 0.6674, 0.0848, 0.8653], ["O", 0.3265, 0.0812, 0.5108], ["Nb", 0.5151, 0.9834, 0.6149], ["O", 0.9694, 0.0401, 0.478], ["O", 0.6133, 0.1191, 0.9838], ["O", 0.1415, 0.7751, 0.7205], ["Nb", 0.9497, 0.3204, 0.8967], ["Nb", 0.4319, 0.5326, 0.5343], ["O", 0.1222, 0.1322, 0.9864], ["Hf", 0.6225, 0.9526, 0.903], ["Nb", 0.3214, 0.6178, 0.8453], ["O", 0.0178, 0.8705, 0.798], ["Nb", 0.749, 0.5242, 0.5871], ["O", 0.2779, 0.4532, 0.9528], ["O", 0.1639, 0.7778, 0.9428], ["O", 0.8679, 0.5362, 0.6279], ["O", 0.1925, 0.1674, 0.5761], ["O", 0.2593, 0.4675, 0.783], ["O", 0.2191, 0.8901, 0.5544], ["Hf", 0.634, 0.7928, 0.5265], ["O", 0.3338, 0.9934, 0.6214], ["O", 0.839, 0.4659, 0.5415], ["O", 0.8672, 0.8681, 0.4366], ["O", 0.7955, 0.3542, 0.8647], ["Hf", 0.291, 0.5447, 0.642], ["O", 0.6971, 0.3688, 0.6123], ["O", 0.5723, 0.4974, 0.5602], ["O", 0.3243, 0.5533, 0.5805], ["Nb", 0.9085, 0.3469, 0.5051], ["O", 0.2968, 0.9908, 0.9622], ["O", 0.5194, 0.4295, 0.7374], ["O", 0.5021, 0.5744, 0.8196]]}, "structure_after_r2scan": {"lattice_angstrom": [[10.88, 0.0, 0.0], [0.0, 10.88, 0.0], [0.0, 0.0, 31.854]], "sites_fractional": [["Si", 0.9674, 0.9759, 0.4276], ["Si", 0.267, 0.2628, 0.4192], ["Si", 0.0333, 0.52, 0.4243], ["Si", 0.2286, 0.7326, 0.4269], ["Si", 0.5373, 0.0075, 0.4295], ["Si", 0.7305, 0.2217, 0.4239], ["Si", 0.471, 0.4722, 0.4266], ["Si", 0.7662, 0.7626, 0.4268], ["Si", 0.1266, 0.3749, 0.3803], ["Si", 0.3827, 0.1107, 0.387], ["Si", 0.1214, 0.8762, 0.3866], ["Si", 0.3753, 0.6266, 0.3859], ["Si", 0.6238, 0.3731, 0.3862], ["Si", 0.8739, 0.1203, 0.3827], ["Si", 0.6301, 0.8703, 0.3831], ["Si", 0.876, 0.6197, 0.3865], ["Si", 0.9978, 0.2487, 0.3408], ["Si", 0.2497, 0.9977, 0.3429], ["Si", 0.9976, 0.7495, 0.3425], ["Si", 0.2532, 0.5036, 0.3404], ["Si", 0.4991, 0.2459, 0.3426], ["Si", 0.7495, 0.9972, 0.3399], ["Si", 0.4991, 0.7491, 0.3419], ["Si", 0.7497, 0.4977, 0.3428], ["Si", 0.125, 0.125, 0.2989], ["Si", 0.375, 0.375, 0.2989], ["Si", 0.125, 0.625, 0.2989], ["Si", 0.375, 0.875, 0.2989], ["Si", 0.625, 0.125, 0.2989], ["Si", 0.875, 0.375, 0.2989], ["Si", 0.625, 0.625, 0.2989], ["Si", 0.875, 0.875, 0.2989], ["Si", 0.0, 0.0, 0.2562], ["Si", 0.25, 0.25, 0.2562], ["Si", 0.0, 0.5, 0.2562], ["Si", 0.25, 0.75, 0.2562], ["Si", 0.5, 0.0, 0.2562], ["Si", 0.75, 0.25, 0.2562], ["Si", 0.5, 0.5, 0.2562], ["Si", 0.75, 0.75, 0.2562], ["Si", 0.125, 0.375, 0.2135], ["Si", 0.375, 0.125, 0.2135], ["Si", 0.125, 0.875, 0.2135], ["Si", 0.375, 0.625, 0.2135], ["Si", 0.625, 0.375, 0.2135], ["Si", 0.875, 0.125, 0.2135], ["Si", 0.625, 0.875, 0.2135], ["Si", 0.875, 0.625, 0.2135], ["Si", 0.0, 0.25, 0.1708], ["Si", 0.25, 0.0, 0.1708], ["Si", 0.0, 0.75, 0.1708], ["Si", 0.25, 0.5, 0.1708], ["Si", 0.5, 0.25, 0.1708], ["Si", 0.75, 0.0, 0.1708], ["Si", 0.5, 0.75, 0.1708], ["Si", 0.75, 0.5, 0.1708], ["Si", 0.125, 0.125, 0.1281], ["Si", 0.375, 0.375, 0.1281], ["Si", 0.125, 0.625, 0.1281], ["Si", 0.375, 0.875, 0.1281], ["Si", 0.625, 0.125, 0.1281], ["Si", 0.875, 0.375, 0.1281], ["Si", 0.625, 0.625, 0.1281], ["Si", 0.875, 0.875, 0.1281], ["Si", 0.997, 0.9975, 0.083], ["Si", 0.2487, 0.2552, 0.0872], ["Si", 0.9953, 0.504, 0.0851], ["Si", 0.2484, 0.7528, 0.0843], ["Si", 0.498, 0.0009, 0.0866], ["Si", 0.7513, 0.2524, 0.0839], ["Si", 0.5013, 0.4979, 0.0844], ["Si", 0.7506, 0.7514, 0.0864], ["Si", 0.1266, 0.3797, 0.0441], ["Si", 0.3768, 0.134, 0.0465], ["Si", 0.1257, 0.876, 0.0386], ["Si", 0.3755, 0.626, 0.043], ["Si", 0.6345, 0.3832, 0.0392], ["Si", 0.8722, 0.1254, 0.0394], ["Si", 0.6246, 0.8781, 0.0448], ["Si", 0.8825, 0.6412, 0.0436], ["Si", 0.0211, 0.2397, 0.0022], ["Si", 0.2309, 0.0409, 0.0041], ["Si", 0.079, 0.7463, 0.9807], ["Si", 0.2378, 0.5148, 0.0005], ["Si", 0.5249, 0.2282, 0.0038], ["Si", 0.7233, 0.0161, 0.9993], ["Si", 0.5154, 0.7401, 0.003], ["Si", 0.7343, 0.5473, 0.0011], ["Hf", 0.3244, 0.8717, 0.9249], ["Hf", 0.3433, 0.0898, 0.7521], ["O", 0.0968, 0.2964, 0.7946], ["O", 0.0185, 0.9907, 0.5688], ["O", 0.5364, 0.1642, 0.6362], ["O", 0.8949, 0.7788, 0.7279], ["O", 0.7387, 0.6325, 0.8702], ["O", 0.3528, 0.5865, 0.7137], ["O", 0.5505, 0.4279, 0.8954], ["O", 0.1314, 0.9441, 0.6477], ["Nb", 0.7265, 0.3885, 0.7515], ["Nb", 0.3995, 0.3749, 0.9168], ["O", 0.9065, 0.0866, 0.7975], ["O", 0.977, 0.3087, 0.9578], ["O", 0.8277, 0.4903, 0.7151], ["O", 0.455, 0.4247, 0.6544], ["O", 0.9357, 0.7924, 0.8814], ["O", 0.4552, 0.8033, 0.9619], ["O", 0.5125, 0.9293, 0.4725], ["Nb", 0.2494, 0.2183, 0.5206], ["O", 0.7212, 0.9131, 0.7806], ["Hf", 0.6808, 0.7531, 0.8148], ["O", 0.7514, 0.9584, 0.9528], ["O", 0.1887, 0.7153, 0.8556], ["O", 0.5953, 0.7198, 0.7526], ["O", 0.0561, 0.6308, 0.794], ["Nb", 0.0323, 0.7684, 0.8352], ["O", 0.4991, 0.5064, 0.4753], ["O", 0.3723, 0.9537, 0.7114], ["O", 0.8304, 0.1863, 0.5446], ["Nb", 0.8684, 0.6464, 0.9153], ["O", 0.7852, 0.9152, 0.5273], ["O", 0.8633, 0.2995, 0.7714], ["O", 0.8622, 0.7441, 0.8066], ["O", 0.1287, 0.3609, 0.8764], ["O", 0.0511, 0.5532, 0.7207], ["Hf", 0.0049, 0.1805, 0.7463], ["O", 0.8082, 0.272, 0.4652], ["O", 0.7519, 0.5427, 0.7896], ["O", 0.3287, 0.4868, 0.8687], ["Nb", 0.2268, 0.3473, 0.8247], ["O", 0.3424, 0.7024, 0.7867], ["O", 0.0006, 0.2862, 0.6953], ["O", 0.3427, 0.3584, 0.5258], ["O", 0.9885, 0.452, 0.4682], ["O", 0.6337, 0.1189, 0.4421], ["O", 0.7061, 0.7204, 0.4716], ["O", 0.3149, 0.7332, 0.6474], ["Nb", 0.1924, 0.9961, 0.5939], ["O", 0.2407, 0.9804, 0.8717], ["O", 0.3244, 0.2105, 0.8063], ["O", 0.4171, 0.7527, 0.8806], ["Nb", 0.2615, 0.8668, 0.678], ["O", 0.917, 0.0333, 0.7209], ["O", 0.9402, 0.7381, 0.9601], ["O", 0.411, 0.0007, 0.8043], ["O", 0.202, 0.218, 0.4627], ["O", 0.7931, 0.5287, 0.9531], ["Hf", 0.6663, 0.4722, 0.8492], ["Hf", 0.1992, 0.6229, 0.7499], ["O", 0.6613, 0.3252, 0.8078], ["O", 0.5718, 0.8565, 0.6485], ["Hf", 0.9011, 0.6218, 0.7558], ["O", 0.2781, 0.7993, 0.4692], ["O", 0.6797, 0.2837, 0.7054], ["O", 0.6553, 0.8576, 0.8628], ["Nb", 0.4809, 0.6033, 0.7571], ["O", 0.9827, 0.5415, 0.8964], ["O", 0.5591, 0.2015, 0.5491], ["Nb", 0.905, 0.0303, 0.5294], ["O", 0.5257, 0.9018, 0.5588], ["O", 0.0607, 0.2571, 0.5245], ["O", 0.4718, 0.7016, 0.5241], ["O", 0.4677, 0.0139, 0.897], ["O", 0.4647, 0.278, 0.9595], ["O", 0.7002, 0.0397, 0.6025], ["Nb", 0.3625, 0.0765, 0.8541], ["Hf", 0.3754, 0.8819, 0.5127], ["O", 0.6207, 0.6407, 0.9883], ["Nb", 0.6813, 0.2011, 0.5829], ["Hf", 0.993, 0.4502, 0.6733], ["Nb", 0.883, 0.9237, 0.7637], ["O", 0.1314, 0.6233, 0.441], ["O", 0.1584, 0.4791, 0.6485], ["Nb", 0.5266, 0.285, 0.6769], ["O", 0.3399, 0.2465, 0.8819], ["O", 0.1234, 0.6037, 0.9873], ["Hf", 0.8158, 0.2104, 0.8317], ["O", 0.1708, 0.1032, 0.7435], ["O", 0.9486, 0.1964, 0.8765], ["O", 0.7238, 0.672, 0.5693], ["O", 0.4223, 0.2194, 0.7161], ["O", 0.3666, 0.3667, 0.4324], ["O", 0.6967, 0.1226, 0.8661], ["O", 0.3314, 0.0695, 0.5137], ["Nb", 0.5331, 0.9716, 0.6148], ["O", 0.9847, 0.034, 0.4764], ["O", 0.6186, 0.121, 0.9858], ["O", 0.1797, 0.7841, 0.7207], ["Nb", 0.9748, 0.3476, 0.9002], ["Nb", 0.4449, 0.5215, 0.5333], ["O", 0.1238, 0.138, 0.9886], ["Hf", 0.6494, 0.9895, 0.9018], ["Nb", 0.346, 0.6459, 0.8459], ["O", 0.0431, 0.8959, 0.7983], ["Nb", 0.7587, 0.5089, 0.5877], ["O", 0.3008, 0.4639, 0.9561], ["O", 0.174, 0.7946, 0.9442], ["O", 0.88, 0.522, 0.6279], ["O", 0.2099, 0.1609, 0.5793], ["O", 0.2721, 0.4796, 0.7895], ["O", 0.242, 0.874, 0.5584], ["Hf", 0.6491, 0.7807, 0.5266], ["O", 0.3525, 0.9831, 0.6247], ["O", 0.8484, 0.4419, 0.5438], ["O", 0.8707, 0.8661, 0.4386], ["O", 0.822, 0.382, 0.8667], ["Hf", 0.32, 0.5488, 0.642], ["O", 0.7001, 0.354, 0.6143], ["O", 0.5839, 0.4817, 0.5595], ["O", 0.3413, 0.5511, 0.5807], ["Nb", 0.9227, 0.3342, 0.5042], ["O", 0.3036, 0.0129, 0.9611], ["O", 0.5526, 0.4537, 0.7433], ["O", 0.5283, 0.5968, 0.8206]]}, "definitions": "The barrier for holes is the channel's valence edge less the insulator's, and that for electrons is the insulator's conduction edge less the channel's. By our own rule, the glass's valence edge passes over one filled level for every 20 anions, which in oxides usually puts it 0.2 to 0.7 eV under the highest, and with nitrogen can put it further. Its conduction edge passes over up to as many empty levels that are spread over fewer than ten atoms.", "run_times": ["r²SCAN and HSE06 on the channel's crystal in our DFT code (8 atoms): 26 s on 16 vCPUs (Intel Xeon).", "melt, quench and vibrations of the glass with PET-MAD, 6 runs (99 atoms): 2,102 to 2,988 s each on 4 vCPUs (AMD EPYC).", "r²SCAN relaxation of the glass in our DFT code, 6 runs (99 atoms): 211 to 707 s each on 16 vCPUs (AMD EPYC, Intel Xeon).", "levels of the glass in our DFT code, once with HSE06 and twice with dielectric-dependent PBE0, 6 runs (99 atoms): 361 to 695 s each on 16 vCPUs (AMD EPYC, Intel Xeon).", "melt and quench of the insulator on the channel with PET-MAD, 10 runs (213 atoms): 526 to 1,252 s each on 16 vCPUs (AMD EPYC, Intel Xeon).", "r²SCAN relaxation of the stack in our DFT code, 10 runs (213 atoms): 160 to 534 s each on 16 vCPUs (AMD EPYC, Intel Xeon)."]}